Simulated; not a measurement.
{"series": "Core levels of the products of the adsorption of compounds of Hf on amorphous Al₂O₃ with 7.2 OH per nm²", "what_changes": "the ligands", "about": "These values are gathered from the members' own records, and the series may have further members that aren't given here. A pair of members is compared in the methods that have both. The methods disagree on it if two put it in opposite orders, each by more than any stated margin, and it's otherwise too close to tell if one is within that margin. Signs are counted likewise. A percentage is null where the mean size is within the margin. Agreement between methods doesn't show that they're right.", "quantities": [{"quantity": "Hf 4f7/2 binding energy from the clean face's vacuum level, in eV", "methods_and_checks": ["Plane-wave PAW DFT in VASP 6.6.1, as the difference of total energies with and without a core hole, corrected on a surface for the hole's periodic images. Each functional takes the same structure, which r²SCAN+rVV10 in our DFT code relaxed, mostly from a learned potential's proposal. Each element's binding energies are tied to one measured line, so the functionals' agreement on their size shows little, and it's their changes between members that test them. The runs have a frozen core, and on our test molecules r²SCAN's 2p shifts of Al, Si, P and S were on average 6 to 7% larger than all-electron PySCF's, by up to 0.6 eV, and some metals' were off by as large a share or more. A small shift whose initial- and final-state parts nearly cancel can be off by a larger one. A member with unlike atoms of an element gives the sort that its note names. Unless the quantity names an element, that atom can be of another element from one member to the next, as the one that binds comes first. Outside metals each face has its own zero, its vacuum level, so a change of binding energy between faces includes that of their potentials, and spectra wouldn't show it as it stands. Members can differ in their site and coverage, and their own records have the known errors."], "members": [{"member": "Hf(NEtMe)4", "note": "4f7/2 of Hf in C12H33HfN4, bonded to 4 N, and to O of the surface; its sort is unchecked against measurements", "r²SCAN": 20.76, "HSE06": 20.77, "PBEsol": 20.4}, {"member": "Hf(NEt2)4", "note": "4f7/2 of Hf in C16H41HfN4, bonded to 4 N, and to O of the surface; its sort is unchecked against measurements", "r²SCAN": 20.04, "HSE06": 20.03, "PBEsol": 19.73}], "agreement": {"margin": 0.1, "all methods": {"on_each_member's_sign": {"agree": 2, "disagree": 0}, "on_each_pair's_order": {"agree": 1, "disagree": 0}}, "HSE06 against r²SCAN": {"on_each_member's_sign": {"agree": 2, "disagree": 0}, "on_each_pair's_order": {"agree": 1, "disagree": 0}, "mean_difference": 0.0, "mean_absolute_difference_as_percent_of_the_mean_size": 0.0, "mean_absolute_difference_in_changes_between_members_as_percent_of_their_mean_size": 2.8}, "PBEsol against r²SCAN": {"on_each_member's_sign": {"agree": 2, "disagree": 0}, "on_each_pair's_order": {"agree": 1, "disagree": 0}, "mean_difference": -0.335, "mean_absolute_difference_as_percent_of_the_mean_size": 1.6, "mean_absolute_difference_in_changes_between_members_as_percent_of_their_mean_size": 6.9}}}, {"quantity": "shift of the named atom's line from the free molecule's, in eV", "methods_and_checks": ["Plane-wave PAW DFT in VASP 6.6.1, as the difference of total energies with and without a core hole, corrected on a surface for the hole's periodic images. Each functional takes the same structure, which r²SCAN+rVV10 in our DFT code relaxed, mostly from a learned potential's proposal. Each element's binding energies are tied to one measured line, so the functionals' agreement on their size shows little, and it's their changes between members that test them. The runs have a frozen core, and on our test molecules r²SCAN's 2p shifts of Al, Si, P and S were on average 6 to 7% larger than all-electron PySCF's, by up to 0.6 eV, and some metals' were off by as large a share or more. A small shift whose initial- and final-state parts nearly cancel can be off by a larger one. A member with unlike atoms of an element gives the sort that its note names. Unless the quantity names an element, that atom can be of another element from one member to the next, as the one that binds comes first. Outside metals each face has its own zero, its vacuum level, so a change of binding energy between faces includes that of their potentials, and spectra wouldn't show it as it stands. Members can differ in their site and coverage, and their own records have the known errors."], "members": [{"member": "Hf(NEtMe)4", "note": "4f7/2 of Hf in C12H33HfN4, bonded to 4 N, and to O of the surface; counted from free Hf(NEtMe)4's Hf bonded to 4 N; its sort is unchecked against measurements", "r²SCAN": 0.63, "HSE06": 0.65, "PBEsol": 0.54}, {"member": "Hf(NEt2)4", "note": "4f7/2 of Hf in C16H41HfN4, bonded to 4 N, and to O of the surface; counted from free Hf(NEt2)4's Hf bonded to 4 N; its sort is unchecked against measurements", "r²SCAN": -0.01, "HSE06": -0.02, "PBEsol": -0.05}], "agreement": {"margin": 0.1, "all methods": {"on_each_member's_sign": {"agree": 1, "disagree": 0, "too_close_to_tell": 1}, "on_each_pair's_order": {"agree": 1, "disagree": 0}}, "HSE06 against r²SCAN": {"on_each_member's_sign": {"agree": 1, "disagree": 0, "too_close_to_tell": 1}, "on_each_pair's_order": {"agree": 1, "disagree": 0}, "mean_difference": 0.005, "mean_absolute_difference_as_percent_of_the_mean_size": 4.7, "mean_absolute_difference_in_changes_between_members_as_percent_of_their_mean_size": 4.7}, "PBEsol against r²SCAN": {"on_each_member's_sign": {"agree": 1, "disagree": 0, "too_close_to_tell": 1}, "on_each_pair's_order": {"agree": 1, "disagree": 0}, "mean_difference": -0.065, "mean_absolute_difference_as_percent_of_the_mean_size": 20.3, "mean_absolute_difference_in_changes_between_members_as_percent_of_their_mean_size": 7.8}}}, {"quantity": "N 1s binding energy from the clean face's vacuum level, in eV", "methods_and_checks": ["Plane-wave PAW DFT in VASP 6.6.1, as the difference of total energies with and without a core hole, corrected on a surface for the hole's periodic images. Each functional takes the same structure, which r²SCAN+rVV10 in our DFT code relaxed, mostly from a learned potential's proposal. Each element's binding energies are tied to one measured line, so the functionals' agreement on their size shows little, and it's their changes between members that test them. The runs have a frozen core, and on our test molecules r²SCAN's 2p shifts of Al, Si, P and S were on average 6 to 7% larger than all-electron PySCF's, by up to 0.6 eV, and some metals' were off by as large a share or more. A small shift whose initial- and final-state parts nearly cancel can be off by a larger one. A member with unlike atoms of an element gives the sort that its note names. Unless the quantity names an element, that atom can be of another element from one member to the next, as the one that binds comes first. Outside metals each face has its own zero, its vacuum level, so a change of binding energy between faces includes that of their potentials, and spectra wouldn't show it as it stands. Members can differ in their site and coverage, and their own records have the known errors."], "members": [{"member": "Hf(NEtMe)4", "note": "1s of N in C12H33HfN4, bonded to H, 2 C and Hf; its sort is unchecked against measurements", "r²SCAN": 404.72, "HSE06": 404.83, "PBEsol": 404.73}, {"member": "Hf(NEt2)4", "note": "1s of N in C16H41HfN4, bonded to H, 2 C and Hf; its sort is unchecked against measurements", "r²SCAN": 404.24, "HSE06": 404.3, "PBEsol": 404.27}], "agreement": {"margin": 0.1, "all methods": {"on_each_member's_sign": {"agree": 2, "disagree": 0}, "on_each_pair's_order": {"agree": 1, "disagree": 0}}, "HSE06 against r²SCAN": {"on_each_member's_sign": {"agree": 2, "disagree": 0}, "on_each_pair's_order": {"agree": 1, "disagree": 0}, "mean_difference": 0.085, "mean_absolute_difference_as_percent_of_the_mean_size": 0.0, "mean_absolute_difference_in_changes_between_members_as_percent_of_their_mean_size": 10.4}, "PBEsol against r²SCAN": {"on_each_member's_sign": {"agree": 2, "disagree": 0}, "on_each_pair's_order": {"agree": 1, "disagree": 0}, "mean_difference": 0.02, "mean_absolute_difference_as_percent_of_the_mean_size": 0.0, "mean_absolute_difference_in_changes_between_members_as_percent_of_their_mean_size": 4.2}}}, {"quantity": "C 1s binding energy from the clean face's vacuum level, in eV", "methods_and_checks": ["Plane-wave PAW DFT in VASP 6.6.1, as the difference of total energies with and without a core hole, corrected on a surface for the hole's periodic images. Each functional takes the same structure, which r²SCAN+rVV10 in our DFT code relaxed, mostly from a learned potential's proposal. Each element's binding energies are tied to one measured line, so the functionals' agreement on their size shows little, and it's their changes between members that test them. The runs have a frozen core, and on our test molecules r²SCAN's 2p shifts of Al, Si, P and S were on average 6 to 7% larger than all-electron PySCF's, by up to 0.6 eV, and some metals' were off by as large a share or more. A small shift whose initial- and final-state parts nearly cancel can be off by a larger one. A member with unlike atoms of an element gives the sort that its note names. Unless the quantity names an element, that atom can be of another element from one member to the next, as the one that binds comes first. Outside metals each face has its own zero, its vacuum level, so a change of binding energy between faces includes that of their potentials, and spectra wouldn't show it as it stands. Members can differ in their site and coverage, and their own records have the known errors."], "members": [{"member": "Hf(NEtMe)4", "note": "1s of C in C12H33HfN4, bonded to 3 H and N; its sort is unchecked against measurements", "r²SCAN": 290.63, "HSE06": 290.66, "PBEsol": 290.56}, {"member": "Hf(NEt2)4", "note": "1s of C in C16H41HfN4, bonded to 2 H, N and C; the mean of 1 at 290.08 and 7 at 290.35 in r²SCAN; its sort is unchecked against measurements", "r²SCAN": 290.31, "HSE06": 290.36, "PBEsol": 290.31}], "agreement": {"margin": 0.1, "all methods": {"on_each_member's_sign": {"agree": 2, "disagree": 0}, "on_each_pair's_order": {"agree": 1, "disagree": 0}}, "HSE06 against r²SCAN": {"on_each_member's_sign": {"agree": 2, "disagree": 0}, "on_each_pair's_order": {"agree": 1, "disagree": 0}, "mean_difference": 0.04, "mean_absolute_difference_as_percent_of_the_mean_size": 0.0, "mean_absolute_difference_in_changes_between_members_as_percent_of_their_mean_size": 6.2}, "PBEsol against r²SCAN": {"on_each_member's_sign": {"agree": 2, "disagree": 0}, "on_each_pair's_order": {"agree": 1, "disagree": 0}, "mean_difference": -0.035, "mean_absolute_difference_as_percent_of_the_mean_size": 0.0, "mean_absolute_difference_in_changes_between_members_as_percent_of_their_mean_size": 21.9}}}, {"quantity": "shift from the substrate's own line, of a surface atom that the species has changed, in eV", "methods_and_checks": ["Plane-wave PAW DFT in VASP 6.6.1, as the difference of total energies with and without a core hole, corrected on a surface for the hole's periodic images. Each functional takes the same structure, which r²SCAN+rVV10 in our DFT code relaxed, mostly from a learned potential's proposal. Each element's binding energies are tied to one measured line, so the functionals' agreement on their size shows little, and it's their changes between members that test them. The runs have a frozen core, and on our test molecules r²SCAN's 2p shifts of Al, Si, P and S were on average 6 to 7% larger than all-electron PySCF's, by up to 0.6 eV, and some metals' were off by as large a share or more. A small shift whose initial- and final-state parts nearly cancel can be off by a larger one. A member with unlike atoms of an element gives the sort that its note names. Unless the quantity names an element, that atom can be of another element from one member to the next, as the one that binds comes first. Outside metals each face has its own zero, its vacuum level, so a change of binding energy between faces includes that of their potentials, and spectra wouldn't show it as it stands. Members can differ in their site and coverage, and their own records have the known errors."], "members": [{"member": "Hf(NEtMe)4", "note": "1s of surface O bonded to H and Al, and to Hf of the species; its sort is unchecked against measurements", "r²SCAN": 1.0, "HSE06": 1.03, "PBEsol": 0.95}, {"member": "Hf(NEt2)4", "note": "1s of surface O bonded to Al, and to Hf of the species; its sort is unchecked against measurements", "r²SCAN": -1.46, "HSE06": -1.46, "PBEsol": -1.38}], "agreement": {"margin": 0.1, "all methods": {"on_each_member's_sign": {"agree": 2, "disagree": 0}, "on_each_pair's_order": {"agree": 1, "disagree": 0}}, "HSE06 against r²SCAN": {"on_each_member's_sign": {"agree": 2, "disagree": 0}, "on_each_pair's_order": {"agree": 1, "disagree": 0}, "mean_difference": 0.015, "mean_absolute_difference_as_percent_of_the_mean_size": 1.2, "mean_absolute_difference_in_changes_between_members_as_percent_of_their_mean_size": 1.2}, "PBEsol against r²SCAN": {"on_each_member's_sign": {"agree": 2, "disagree": 0}, "on_each_pair's_order": {"agree": 1, "disagree": 0}, "mean_difference": 0.015, "mean_absolute_difference_as_percent_of_the_mean_size": 5.3, "mean_absolute_difference_in_changes_between_members_as_percent_of_their_mean_size": 5.3}}}]}